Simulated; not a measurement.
{"formula": "Sc6C2Sb3", "space_group": "I4/mmm", "property": "relaxed structure and formation energy", "method": {"name": "r²SCAN", "program": "dft", "known_error": "On compounds other than oxides and halides in our tests, it missed measured formation enthalpies by 0.06 eV per atom and volumes by 1.6% on average. Its competing phases and elements may have used any of our builds. Put on one zero, their energies agreed within 0.13 meV per atom in nine of ten, but about one magnetic run in fifty ended in another state."}, "notes": ["A learned potential took the relaxation's first steps, and DFT finished it. No distortion of lower symmetry was looked for, except any that an order of spins or orbitals brings, so the crystal may be unstable against one.", "The values with spin–orbit coupling rest on a further run, with no atom moved. All the others leave it out.", "The hull is built from a list of measured and predicted phases of these elements, in the same method. Most of those were relaxed by a learned potential and then loosely by DFT, which in a few left the potential's cell as it was.", "In our tests the cohesive energies of 22 transition metals missed by 0.4 eV per atom on average, and a compound carries its elements' errors in proportion.", "The states at the Fermi level are averaged over about 0.1 eV.", "A label such as Sc1 counts that element's sites, in the structure's order.", "The formation energy is relative to hcp Sc (ferromagnetic in r²SCAN, unlike the real metal; the moments lower that metal by about 40 meV per Sc atom), graphite and rhombohedral Sb.", "Our list of phases has no other structure of this formula, so none was compared."], "values": {"formation_energy_eV_per_atom": -0.917, "energy_above_hull_meV_per_atom": 34, "cohesive_energy_eV_per_atom": 5.19, "band_gap_eV": 0.0, "states_at_fermi_level_per_eV_per_atom": 0.36, "unenhanced_sommerfeld_coefficient_mJ_per_K2_per_mol_of_atoms": 0.84, "density_g_per_cm3": 4.75, "volume_Å3_per_atom": 20.95, "magnetic_order": "none", "formation_energy_with_spin_orbit_eV_per_atom": -0.918, "band_gap_with_spin_orbit_eV": 0.0, "states_at_fermi_level_with_spin_orbit_per_eV_per_atom": 0.35, "dimensions_of_bonding": 3, "is_polar": false, "nearest_neighbours_Å": {"Sc–C": 2.1, "Sc–Sb": 2.99}, "neighbours": {"Sc1": "1 C at 2.10 Å, 5 Sb (1 at 3.02 and 4 at 3.14 Å) and 4 Sc at 3.30 Å", "Sc2": "2 C at 2.24 Å (163° apart), 4 Sb (2 at 2.99 and 2 at 3.16 Å) and 6 Sc (4 at 3.13 and 2 at 3.30 Å)", "C": "5 Sc (1 at 2.10 and 4 at 2.24 Å) [CSc₅ square pyramid]", "Sb1": "8 Sc at 2.99 Å [distorted cube]", "Sb2": "9 Sc (1 at 3.02, 4 at 3.14 and 4 at 3.16 Å)"}, "lowest_mixture_of_other_formulas": [{"formula": "Sc4CSb2", "space_group": "I4/mmm", "share_of_atoms": 0.764, "formation_energy_eV_per_atom": -0.993, "structure_is_from": "OQMD"}, {"formula": "Sc3C4", "space_group": "P4/mnc", "share_of_atoms": 0.127, "formation_energy_eV_per_atom": -0.554, "structure_is_from": "the Materials Project"}, {"formula": "ScSb", "space_group": "Fm-3m", "share_of_atoms": 0.109, "formation_energy_eV_per_atom": -1.121, "structure_is_from": "the Materials Project"}], "energy_above_that_mixture_meV_per_atom": 34}, "structure": {"cell": {"a": 4.427, "c": 23.513}, "sites": [["Sc", "4e", 0, 0, 0.3105], ["Sc", "8g", 0, 0.5, 0.0857], ["C", "4e", 0, 0, 0.3998], ["Sb", "2a", 0, 0, 0], ["Sb", "4e", 0, 0, 0.1819]], "relaxed_in": "r²SCAN", "before_relaxation": {"source": "a calculated one from the Alexandria database", "space_group": "I4/mmm", "cell": {"a": 4.439, "c": 23.567}, "sites": [["Sc", "4e", 0, 0, 0.3102], ["Sc", "8g", 0, 0.5, 0.0859], ["C", "4e", 0, 0, 0.3999], ["Sb", "2a", 0, 0, 0], ["Sb", "4e", 0, 0, 0.182]]}}, "notes_on_the_results": {"notes": ["No lower state came from starting with parallel or opposed spins."]}, "run_times": {"relaxation_and_ground_state": ["The learned potential PET-MAD, first guess at the structure, which DFT may not use (11 atoms): 13 s on 4 vCPUs (AMD EPYC).", "r²SCAN single point, 9 runs (11 atoms): from 7 s (128 k-points, light settings) to 23 s (512 k-points) on 4 vCPUs (AMD EPYC), summing to 2.3 min.", "r²SCAN single point, 2 runs (22 atoms, 64 k-points, spin-polarised, light settings): 12 to 30 s each on 16 vCPUs.", "r²SCAN relaxation (11 atoms, 243 k-points, 5 steps): 10 s on 16 vCPUs (AMD EPYC).", "r²SCAN single point with band energies (11 atoms, 243 k-points, bands at 127 k-points): 8 s on 16 vCPUs (AMD EPYC).", "r²SCAN single point with density of states (11 atoms, 147 k-points, 1,176-point k-mesh for the density of states): 12 s on 16 vCPUs (AMD EPYC).", "r²SCAN+SOC single point with density of states (11 atoms, 147 k-points, 1,176-point k-mesh for the density of states): 23 s on 16 vCPUs (AMD EPYC).", "Together these used 35 vCPU-minutes."]}}